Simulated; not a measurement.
{"formula": "Ti2MnCo3", "space_group": "Cmmm", "property": "magnetic ground state among collinear orders", "method": {"name": "r²SCAN", "program": "dft", "known_error": "On metals of V to Ni other than oxides and halides in our tests, it told rightly whether a magnet has a net moment or is an antiferromagnet in 82 of 96, made strong magnets' net moments 14% too large on average, and gave moments to 13 of 22 that have no magnetic order. Its competing phases and elements may have used any of our builds. Put on one zero, their energies agreed within 0.13 meV per atom in nine of ten, but about one magnetic run in fifty ended in another state."}, "notes": ["The moments are spins alone, and a site's is that within a sphere whose radius is about 0.4 of its atom's shortest bond.", "A label such as Co1 counts that element's sites, in the structure's order.", "The polarisation is averaged over about 0.1 eV.", "Moments that are too large can reverse the polarisation's sign, as they do in iron.", "r²SCAN puts the magnetic metals Cr, Fe and Co too low in energy beside many of their compounds, so one that has been made can seem unstable, most of all where that element is among its competing phases.", "In our tests r²SCAN made most magnetic metals' net moments too large, a few by over half. A weak moment can be several times too large, and even a large one may not be real."], "caution": "Some of these results are doubtful; see the notes after them.", "values": {"magnetic_order": "ferromagnetic", "kind_of_order_is_decided_in_this_method": true, "net_moment_μB_per_formula_unit": 5.92, "magnetisation_T": 0.9, "site_moments_μB": {"Ti": -0.44, "Mn": 3.48, "Co1": 1.38, "Co2": 1.37}, "spin_polarisation_at_fermi_level_percent": 61, "list_of_orders": [{"order": "parallel spins", "energy_meV_per_magnetic_atom": 0}, {"order": "spins opposed in none of the Co1–Mn pairs at 2.55 Å, none of the Co2–Mn pairs at 2.57 Å and all of the Co2–Co2 pairs at 2.90 Å", "energy_meV_per_magnetic_atom": 35}, {"order": "spins opposed in half of the Co1–Mn pairs at 2.55 Å, none of the Co2–Mn pairs at 2.57 Å and half of the Co2–Co2 pairs at 2.90 Å", "energy_meV_per_magnetic_atom": 122}]}, "structure": {"cell": {"a": 4.137, "b": 12.427, "c": 2.987}, "sites": [["Ti", "4i", 0, 0.3368, 0], ["Mn", "2a", 0, 0, 0], ["Co", "2c", 0.5, 0, 0.5], ["Co", "4j", 0, 0.1685, 0.5]], "relaxed_in": "r²SCAN", "starting_structure": "a calculated one from the Alexandria database"}, "ground_state": {"method": "r²SCAN", "program": "dft", "energy_above_hull_meV_per_atom": 6}, "notes_on_the_results": {"notes": ["By their coarse meshes of k-points, the list's energies can be several meV off.", "The crystal lies 6 meV per atom above another structure of this formula, one built by analogy with a form of Ti₂Co₃Ga, in space group P-3m1.", "The opposed moments on Ti are too small to count in the order's name, and over 0.5 μB they would make it ferrimagnetic.", "This is the lowest state found from 17 collinear starts. The list's distances and energies, per Mn or Co atom, are from rougher runs with fewer k-points, on the structure relaxed from parallel spins. With the two compared states relaxed and with the full k-points, the best other state lies 32 meV per Mn or Co atom higher. The list leaves out further states, from +159 up."]}}